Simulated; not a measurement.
{"formula": "SiSe2", "space_group": "I-42d", "property": "infrared spectrum", "method": {"name": "r²SCAN+rVV10, from the harmonic vibrations at Γ and the Born charges, with the response to a field in r²SCAN", "program": "dft", "known_error": "In our tests of r²SCAN on 200 measured infrared and Raman lines of 41 crystals, half of the frequencies were within 1.6% and nine in ten within 7%, soft ones worst, but no intensity was compared with a measurement."}, "notes": ["By symmetry, the optical modes are A1 + 2B1, seen in Raman spectra alone; 2B2 + 4E, seen in both Raman and infrared spectra; and 2A2, seen in neither.", "Only a few kinds of bond are examined in naming a mode's motion, so it may also stretch others.", "The lines are at their harmonic, transverse frequencies. Stability away from Γ wasn't calculated. Intensities are areas, averaged over directions and for a mole of the formula as it's written. A relative one has the largest as 100, and is null where symmetry forbids the line. Brackets give the direction of the field that is absorbed. Only the main shares of the kinetic energy are given.", "The remaining notes are on the crystal's structure and ground state.", "The gap in r²SCAN+rVV10 is typically 20 to 30% too narrow, by our tests."], "structure": {"cell": {"a": 5.784, "c": 9.17}, "sites": [["Si", "4a", 0, 0, 0], ["Se", "8d", 0.2334, 0.25, 0.125]], "relaxed_in": "r²SCAN+rVV10", "starting_structure": "a calculated one from the Alexandria database"}, "values": {"infrared_active_lines": 6, "strongest_line_cm-1": 391, "its_intensity_km_per_mol": 608, "total_intensity_km_per_mol": 1075, "highest_polar_longitudinal_frequency_cm-1": 467, "lines": [{"frequency_cm-1": 75, "symmetry": "E (⊥ c)", "relative_intensity": 1, "raman_active": true, "kinetic_energy": "Se 97%"}, {"frequency_cm-1": 105, "symmetry": "A2", "relative_intensity": null, "raman_active": false, "kinetic_energy": "Se 100%"}, {"frequency_cm-1": 132, "symmetry": "B2 (∥ c)", "relative_intensity": 4, "raman_active": true, "kinetic_energy": "Se 84%, Si 16%"}, {"frequency_cm-1": 151, "symmetry": "E (⊥ c)", "relative_intensity": 0, "raman_active": true, "kinetic_energy": "Se 82%, Si 18%"}, {"frequency_cm-1": 185, "symmetry": "B1", "relative_intensity": null, "raman_active": true, "kinetic_energy": "Se 89%"}, {"frequency_cm-1": 189, "symmetry": "A1", "relative_intensity": null, "raman_active": true, "kinetic_energy": "Se 100%"}, {"frequency_cm-1": 229, "symmetry": "A2", "relative_intensity": null, "raman_active": false, "kinetic_energy": "Se 100%"}, {"frequency_cm-1": 344, "symmetry": "B2 (∥ c)", "relative_intensity": 50, "raman_active": true, "kinetic_energy": "Si 69%, Se 31%", "motion": "stretches Si–Se"}, {"frequency_cm-1": 391, "symmetry": "E (⊥ c)", "relative_intensity": 100, "raman_active": true, "kinetic_energy": "Si 80%, Se 20%", "motion": "stretches Si–Se"}, {"frequency_cm-1": 401, "symmetry": "B1", "relative_intensity": null, "raman_active": true, "kinetic_energy": "Si 89%", "motion": "stretches Si–Se"}, {"frequency_cm-1": 450, "symmetry": "E (⊥ c)", "relative_intensity": 21, "raman_active": true, "kinetic_energy": "Si 85%, Se 15%", "motion": "stretches Si–Se"}]}, "ground_state": {"method": "r²SCAN+rVV10", "program": "dft", "energy_above_hull_meV_per_atom": 0, "magnetic_order": "none"}, "notes_on_the_results": {"notes": ["The Born charges, as means over directions and each element's atoms, are 2.79 for Si and −1.40 for Se. A line's dipole needn't follow from the mean Born charges, since their principal values run from −2.33 to −0.91 for Se."]}, "run_times": {"this_property": ["r²SCAN+rVV10 finite-difference Γ-point phonons with their ground state (6 atoms, 5×5×5 k-mesh): 29 s on 16 vCPUs (Intel Xeon).", "r²SCAN DFPT permittivity and Born charges with their ground state (6 atoms, 5×5×5 k-mesh, further k-points of its own for the field's response): 22 s on 4 vCPUs (Intel Xeon).", "Together these used 9.2 vCPU-minutes."]}}